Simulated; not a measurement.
{"series": "Wet etching of SiH₂(OH)–AsH₂, with 3 further water molecules", "what_changes": "the etchant", "about": "These values are gathered from the members' own records, and the series may have further members that aren't given here. A pair of members is compared in the methods that have both. The methods disagree on it if two put it in opposite orders, each by more than any stated margin, and it's otherwise too close to tell if one is within that margin. Signs are counted likewise. A percentage is null where the mean size is within the margin. Agreement between methods doesn't show that they're right.", "quantities": [{"quantity": "the free-energy barrier at 25 °C, in kJ/mol, as the largest rise from the separate reactants, their complex or an intermediate", "methods_and_checks": ["Each cluster is a free molecule, whose name gives the bond that breaks after a dash, or as atoms 1 and 2 of its SMILES, and one step's rate isn't a film's etch rate. The functionals' values are def2-TZVPD single points by PySCF 2.15.1, in SMD water unless another continuum is named, on B3LYP-D4's structures, which a learned potential proposed, and with B3LYP-D4's vibrations. Any CCSD(T) is Psi4 1.11's DLPNO, with MP2's correction to the basis limit and ωB97M-V's solvation. The separate reactants are the cluster alone, and the etchant with its waters, each at 1 mol/L but for water, which is pure. Every method's barrier is along the path whose top is the lowest found by ωB97M-V, though it may start from a minimum beside that path, and every method's highest free energy is on that same path, which needn't be the lowest by the other methods. These calculations missed their check against measurements. ωB97M-V's barriers are 13 kJ/mol (17%) off on average for molecules in water, and order 49 of 53 clearly different pairs rightly, but its differences are about as far off as the measured ones are large. Against films' etch rates it's 27 kJ/mol (30%) off for Si, Ge and their compounds, and 44 (54%) too low for metals' oxides. It orders only 24 of 35 clear pairs of films rightly, and wrongly makes nitride faster than silica in dilute HF, and Ge slower than Si in H₂O₂.", {"for": ["OH⁻", "H₃O⁺ (hydrolysis)", "water, helped by H₃PO₄", "water, helped by NH₃", "OH⁻ with N(CH₃)₄⁺"], "about": "Water's own path also runs in such a bath, so a barrier above water's doesn't mean that this etchant slows the step."}, {"for": ["H₃O⁺ (hydrolysis)"], "about": "H₃O⁺ has to stay beside the bond, and one of its own few waters attacks, so its barrier is probably higher than in a bath. "}, {"for": ["HF with H₃O⁺", "F⁻ with NH₄⁺", "HF₂⁻ with NH₄⁺", "OH⁻ with N(CH₃)₄⁺", "H₂O₂ with HF, as an oxidant", "H₂O₂ with F⁻, as an oxidant", "H₂O₂ with NH₃, as an oxidant", "H₂O₂ with HCl, as an oxidant", "peracetic acid with HF, as an oxidant", "H₂SO₅, as an oxidant"], "about": "The etchant's parts start together, and the cost of bringing them together from a dilute bath is left out."}, {"for": ["H₂O₂, as an oxidant", "HO₂⁻, as an oxidant", "peracetic acid, as an oxidant", "H₂O₂ with HF, as an oxidant", "H₂O₂ with F⁻, as an oxidant", "H₂O₂ with NH₃, as an oxidant", "H₂O₂ with HCl, as an oxidant", "peracetic acid with HF, as an oxidant", "H₂SO₅, as an oxidant"], "about": "In our oxidations by peroxides, ωB97M-V is on average 14 kJ/mol (about 12% of the barrier) above CCSD(T) at 100 highest saddles whose O–O is over 1.7 Å, by up to 49, but on average level with it at 292 shorter ones. So a barrier with a long O–O is probably too high, and its choice between two mechanisms with unlike O–O lengths is unreliable."}, {"for": ["H₂O₂, as an oxidant", "HO₂⁻, as an oxidant", "peracetic acid, as an oxidant", "H₂O₂ with HF, as an oxidant", "H₂O₂ with F⁻, as an oxidant", "H₂O₂ with NH₃, as an oxidant", "H₂O₂ with HCl, as an oxidant", "peracetic acid with HF, as an oxidant", "H₂SO₅, as an oxidant", "ClO⁻, as an oxidant"], "about": "The products' complex is the lowest oxidised form that was found, which may lie further steps beyond the last saddle."}, {"for": ["ClO⁻, as an oxidant"], "about": "The search sought only the transfer of the oxidant's O, and not of its Cl, which may be much faster."}], "members": [{"member": "water", "note": "Direct.", "ωB97M-V": 77.1, "PBE0-D3(BJ)": 76.5, "r²SCAN-D4": 72.1, "LC-ωPBE-D3(BJ)": 82.9, "CCSD(T)": 84.5, "ωB97M-V in C-PCM": 76.5}, {"member": "OH⁻", "note": "Associative.", "ωB97M-V": 52.3, "PBE0-D3(BJ)": 57.1, "r²SCAN-D4": 53.5, "LC-ωPBE-D3(BJ)": 54.3, "CCSD(T)": 60.7, "ωB97M-V in C-PCM": 51.9}, {"member": "H₃O⁺ (hydrolysis)", "note": "Associative. Its record lists a doubt.", "PBE0-D3(BJ)": 73.9, "r²SCAN-D4": 72.8, "LC-ωPBE-D3(BJ)": 76.9, "CCSD(T)": 93.3, "ωB97M-V in C-PCM": 94.6}, {"member": "HF", "note": "Associative.", "PBE0-D3(BJ)": 55.1, "r²SCAN-D4": 48.3, "LC-ωPBE-D3(BJ)": 54.4, "CCSD(T)": 70.8, "ωB97M-V in C-PCM": 60.7}, {"member": "F⁻", "note": "Associative.", "ωB97M-V": 43.2, "PBE0-D3(BJ)": 48.5, "r²SCAN-D4": 39.2, "LC-ωPBE-D3(BJ)": 51.8, "CCSD(T)": 50.7, "ωB97M-V in C-PCM": 36.3}, {"member": "HF₂⁻", "note": "Associative.", "ωB97M-V": 53.6, "PBE0-D3(BJ)": 53.8, "r²SCAN-D4": 49.1, "LC-ωPBE-D3(BJ)": 56.7, "CCSD(T)": 62.4, "ωB97M-V in C-PCM": 52.2}, {"member": "HF with H₃O⁺", "note": "Associative. Its zero leaves out the coming together of HF and H₃O⁺ from a dilute bath, whose free energy is +21 kJ/mol by ωB97M-V at 1 mol/L, from three waters round each.", "ωB97M-V": 53.1, "PBE0-D3(BJ)": 52.5, "r²SCAN-D4": 52.6, "LC-ωPBE-D3(BJ)": 51.3, "ωB97M-V in C-PCM": 60.1}, {"member": "F⁻ with NH₄⁺", "note": "Associative. Its zero leaves out the coming together of F⁻ and NH₄⁺ from a dilute bath, whose free energy is −6 kJ/mol by ωB97M-V at 1 mol/L, from three waters round each.", "ωB97M-V": 49.6, "PBE0-D3(BJ)": 50.3, "r²SCAN-D4": 48.9, "LC-ωPBE-D3(BJ)": 57.9, "ωB97M-V in C-PCM": 43.8}, {"member": "HF₂⁻ with NH₄⁺", "note": "Associative. Its zero leaves out the coming together of HF₂⁻ and NH₄⁺ from a dilute bath, whose free energy is +11 kJ/mol by ωB97M-V at 1 mol/L, from three waters round each.", "ωB97M-V": 51.5, "PBE0-D3(BJ)": 50.2, "r²SCAN-D4": 44.6, "LC-ωPBE-D3(BJ)": 50.7, "ωB97M-V in C-PCM": 49.1}, {"member": "water, helped by H₃PO₄", "note": "Direct.", "ωB97M-V": 83.4, "PBE0-D3(BJ)": 69.0, "r²SCAN-D4": 66.8, "LC-ωPBE-D3(BJ)": 67.6, "ωB97M-V in C-PCM": 96.9}, {"member": "water, helped by NH₃", "note": "Associative.", "ωB97M-V": 52.9, "PBE0-D3(BJ)": 48.4, "r²SCAN-D4": 43.8, "LC-ωPBE-D3(BJ)": 46.6, "ωB97M-V in C-PCM": 54.1}, {"member": "OH⁻ with N(CH₃)₄⁺", "note": "Associative. Its zero leaves out the coming together of C₄H₁₂N⁺ and OH⁻ from a dilute bath, whose free energy is +6 kJ/mol by ωB97M-V at 1 mol/L, from three waters round each.", "ωB97M-V": 59.8, "PBE0-D3(BJ)": 60.3, "r²SCAN-D4": 55.7, "LC-ωPBE-D3(BJ)": 60.4, "ωB97M-V in C-PCM": 53.1}, {"member": "NH₂O⁻", "note": "Associative.", "ωB97M-V": 34.3, "PBE0-D3(BJ)": 36.4, "r²SCAN-D4": 34.2, "LC-ωPBE-D3(BJ)": 34.0, "CCSD(T)": 39.0, "ωB97M-V in C-PCM": 39.1}, {"member": "H₂O₂, as an oxidant", "note": "Oxidation in several steps.", "ωB97M-V": 104.1, "PBE0-D3(BJ)": 84.1, "r²SCAN-D4": 55.5, "LC-ωPBE-D3(BJ)": 113.9, "CCSD(T)": 104.3, "ωB97M-V in C-PCM": 102.6}, {"member": "HO₂⁻, as an oxidant", "note": "Oxidation in several steps.", "ωB97M-V": 39.9, "PBE0-D3(BJ)": 41.9, "r²SCAN-D4": 38.1, "LC-ωPBE-D3(BJ)": 62.1, "CCSD(T)": 40.0, "ωB97M-V in C-PCM": 34.4}, {"member": "peracetic acid, as an oxidant", "note": "Oxidation in several steps. Its record lists a doubt.", "ωB97M-V": 93.5, "PBE0-D3(BJ)": 73.3, "r²SCAN-D4": 46.6, "LC-ωPBE-D3(BJ)": 110.7, "ωB97M-V in C-PCM": 98.3}, {"member": "H₂O₂ with HF, as an oxidant", "note": "Oxidation in several steps. Its zero leaves out the coming together of HF and H₂O₂ from a dilute bath, whose free energy is +10 kJ/mol by ωB97M-V at 1 mol/L, from three waters round each.", "ωB97M-V": 86.1, "PBE0-D3(BJ)": 70.2, "LC-ωPBE-D3(BJ)": 94.0, "ωB97M-V in C-PCM": 84.1}, {"member": "H₂O₂ with F⁻, as an oxidant", "note": "Oxidation in several steps. Its zero leaves out the coming together of F⁻ and H₂O₂ from a dilute bath, whose free energy is −6 kJ/mol by ωB97M-V at 1 mol/L, from three waters round each.", "ωB97M-V": 88.2, "PBE0-D3(BJ)": 80.2, "r²SCAN-D4": 52.2, "ωB97M-V in C-PCM": 68.1}, {"member": "H₂O₂ with NH₃, as an oxidant", "note": "Oxidation in several steps. Its zero leaves out the coming together of NH₃ and H₂O₂ from a dilute bath, whose free energy is +3 kJ/mol by ωB97M-V at 1 mol/L, from three waters round each.", "ωB97M-V": 57.7, "PBE0-D3(BJ)": 45.7, "r²SCAN-D4": 37.0, "LC-ωPBE-D3(BJ)": 76.1, "ωB97M-V in C-PCM": 57.7}, {"member": "H₂O₂ with HCl, as an oxidant", "note": "Oxidation in several steps. Its zero leaves out the coming together of Cl⁻, H₃O⁺ and H₂O₂ from a dilute bath, whose free energy is +42 kJ/mol by ωB97M-V at 1 mol/L, from three waters round each.", "ωB97M-V": 89.1, "PBE0-D3(BJ)": 76.8, "r²SCAN-D4": 52.6, "LC-ωPBE-D3(BJ)": 101.9, "ωB97M-V in C-PCM": 83.3}, {"member": "peracetic acid with HF, as an oxidant", "note": "Oxidation in several steps. Its zero leaves out the coming together of C₂H₄O₃ and HF from a dilute bath, whose free energy is +7 kJ/mol by ωB97M-V at 1 mol/L, from three waters round each.", "ωB97M-V": 87.8, "PBE0-D3(BJ)": 71.3, "LC-ωPBE-D3(BJ)": 98.0, "ωB97M-V in C-PCM": 87.2}, {"member": "H₂SO₅, as an oxidant", "note": "Oxidation in several steps. Its zero leaves out the coming together of HSO₅⁻ and H₃O⁺ from a dilute bath, whose free energy is +20 kJ/mol by ωB97M-V at 1 mol/L, from three waters round each. Its record lists a doubt.", "ωB97M-V": 89.3, "PBE0-D3(BJ)": 63.3, "r²SCAN-D4": 40.1, "LC-ωPBE-D3(BJ)": 99.9, "ωB97M-V in C-PCM": 92.4}, {"member": "ClO⁻, as an oxidant", "note": "Oxidation in one step.", "ωB97M-V": 35.5, "PBE0-D3(BJ)": 38.6, "r²SCAN-D4": 32.6, "LC-ωPBE-D3(BJ)": 40.7, "CCSD(T)": 39.7, "ωB97M-V in C-PCM": 34.2}]}, {"quantity": "the path's highest free energy above the separate reactants at 25 °C, in kJ/mol", "methods_and_checks": ["Each cluster is a free molecule, whose name gives the bond that breaks after a dash, or as atoms 1 and 2 of its SMILES, and one step's rate isn't a film's etch rate. The functionals' values are def2-TZVPD single points by PySCF 2.15.1, in SMD water unless another continuum is named, on B3LYP-D4's structures, which a learned potential proposed, and with B3LYP-D4's vibrations. Any CCSD(T) is Psi4 1.11's DLPNO, with MP2's correction to the basis limit and ωB97M-V's solvation. The separate reactants are the cluster alone, and the etchant with its waters, each at 1 mol/L but for water, which is pure. Every method's barrier is along the path whose top is the lowest found by ωB97M-V, though it may start from a minimum beside that path, and every method's highest free energy is on that same path, which needn't be the lowest by the other methods. These calculations missed their check against measurements. ωB97M-V's barriers are 13 kJ/mol (17%) off on average for molecules in water, and order 49 of 53 clearly different pairs rightly, but its differences are about as far off as the measured ones are large. Against films' etch rates it's 27 kJ/mol (30%) off for Si, Ge and their compounds, and 44 (54%) too low for metals' oxides. It orders only 24 of 35 clear pairs of films rightly, and wrongly makes nitride faster than silica in dilute HF, and Ge slower than Si in H₂O₂.", {"for": ["OH⁻", "H₃O⁺ (hydrolysis)", "water, helped by H₃PO₄", "water, helped by NH₃", "OH⁻ with N(CH₃)₄⁺"], "about": "Water's own path also runs in such a bath, so a barrier above water's doesn't mean that this etchant slows the step."}, {"for": ["H₃O⁺ (hydrolysis)"], "about": "H₃O⁺ has to stay beside the bond, and one of its own few waters attacks, so its barrier is probably higher than in a bath. "}, {"for": ["HF with H₃O⁺", "F⁻ with NH₄⁺", "HF₂⁻ with NH₄⁺", "OH⁻ with N(CH₃)₄⁺", "H₂O₂ with HF, as an oxidant", "H₂O₂ with F⁻, as an oxidant", "H₂O₂ with NH₃, as an oxidant", "H₂O₂ with HCl, as an oxidant", "peracetic acid with HF, as an oxidant", "H₂SO₅, as an oxidant"], "about": "The etchant's parts start together, and the cost of bringing them together from a dilute bath is left out."}, {"for": ["H₂O₂, as an oxidant", "HO₂⁻, as an oxidant", "peracetic acid, as an oxidant", "H₂O₂ with HF, as an oxidant", "H₂O₂ with F⁻, as an oxidant", "H₂O₂ with NH₃, as an oxidant", "H₂O₂ with HCl, as an oxidant", "peracetic acid with HF, as an oxidant", "H₂SO₅, as an oxidant"], "about": "In our oxidations by peroxides, ωB97M-V is on average 14 kJ/mol (about 12% of the barrier) above CCSD(T) at 100 highest saddles whose O–O is over 1.7 Å, by up to 49, but on average level with it at 292 shorter ones. So a barrier with a long O–O is probably too high, and its choice between two mechanisms with unlike O–O lengths is unreliable."}, {"for": ["H₂O₂, as an oxidant", "HO₂⁻, as an oxidant", "peracetic acid, as an oxidant", "H₂O₂ with HF, as an oxidant", "H₂O₂ with F⁻, as an oxidant", "H₂O₂ with NH₃, as an oxidant", "H₂O₂ with HCl, as an oxidant", "peracetic acid with HF, as an oxidant", "H₂SO₅, as an oxidant", "ClO⁻, as an oxidant"], "about": "The products' complex is the lowest oxidised form that was found, which may lie further steps beyond the last saddle."}, {"for": ["ClO⁻, as an oxidant"], "about": "The search sought only the transfer of the oxidant's O, and not of its Cl, which may be much faster."}], "members": [{"member": "water", "ωB97M-V": 77.1, "PBE0-D3(BJ)": 76.5, "r²SCAN-D4": 72.1, "LC-ωPBE-D3(BJ)": 82.9, "CCSD(T)": 84.5, "ωB97M-V in C-PCM": 76.5}, {"member": "OH⁻", "ωB97M-V": 40.5, "PBE0-D3(BJ)": 43.6, "r²SCAN-D4": 37.0, "LC-ωPBE-D3(BJ)": 45.6, "CCSD(T)": 45.3, "ωB97M-V in C-PCM": 35.6}, {"member": "H₃O⁺ (hydrolysis)", "PBE0-D3(BJ)": 73.9, "r²SCAN-D4": 72.8, "LC-ωPBE-D3(BJ)": 76.9, "CCSD(T)": 93.3, "ωB97M-V in C-PCM": 94.6}, {"member": "HF", "PBE0-D3(BJ)": 55.1, "r²SCAN-D4": 48.3, "LC-ωPBE-D3(BJ)": 54.4, "CCSD(T)": 70.8, "ωB97M-V in C-PCM": 60.7}, {"member": "F⁻", "ωB97M-V": 43.2, "PBE0-D3(BJ)": 48.5, "r²SCAN-D4": 39.2, "LC-ωPBE-D3(BJ)": 51.8, "CCSD(T)": 50.7, "ωB97M-V in C-PCM": 36.3}, {"member": "HF₂⁻", "ωB97M-V": 53.6, "PBE0-D3(BJ)": 53.8, "r²SCAN-D4": 49.1, "LC-ωPBE-D3(BJ)": 56.7, "CCSD(T)": 62.4, "ωB97M-V in C-PCM": 52.2}, {"member": "HF with H₃O⁺", "ωB97M-V": 53.1, "PBE0-D3(BJ)": 52.5, "r²SCAN-D4": 52.6, "LC-ωPBE-D3(BJ)": 51.3, "ωB97M-V in C-PCM": 60.1}, {"member": "F⁻ with NH₄⁺", "ωB97M-V": 49.6, "PBE0-D3(BJ)": 50.3, "r²SCAN-D4": 48.9, "LC-ωPBE-D3(BJ)": 57.9, "ωB97M-V in C-PCM": 43.8}, {"member": "HF₂⁻ with NH₄⁺", "ωB97M-V": 51.5, "PBE0-D3(BJ)": 50.2, "r²SCAN-D4": 44.6, "LC-ωPBE-D3(BJ)": 50.7, "ωB97M-V in C-PCM": 49.1}, {"member": "water, helped by H₃PO₄", "ωB97M-V": 83.4, "PBE0-D3(BJ)": 69.0, "r²SCAN-D4": 66.8, "LC-ωPBE-D3(BJ)": 67.6, "ωB97M-V in C-PCM": 96.9}, {"member": "water, helped by NH₃", "ωB97M-V": 52.9, "PBE0-D3(BJ)": 48.4, "r²SCAN-D4": 43.8, "LC-ωPBE-D3(BJ)": 46.6, "ωB97M-V in C-PCM": 54.1}, {"member": "OH⁻ with N(CH₃)₄⁺", "ωB97M-V": 37.8, "PBE0-D3(BJ)": 36.5, "r²SCAN-D4": 32.0, "LC-ωPBE-D3(BJ)": 38.6, "ωB97M-V in C-PCM": 25.2}, {"member": "NH₂O⁻", "ωB97M-V": 23.7, "PBE0-D3(BJ)": 22.6, "r²SCAN-D4": 18.5, "LC-ωPBE-D3(BJ)": 26.4, "CCSD(T)": 27.8, "ωB97M-V in C-PCM": 19.3}, {"member": "H₂O₂, as an oxidant", "ωB97M-V": 104.1, "PBE0-D3(BJ)": 84.1, "r²SCAN-D4": 55.5, "LC-ωPBE-D3(BJ)": 113.9, "CCSD(T)": 104.3, "ωB97M-V in C-PCM": 102.6}, {"member": "HO₂⁻, as an oxidant", "ωB97M-V": 39.9, "PBE0-D3(BJ)": 39.2, "r²SCAN-D4": 34.1, "LC-ωPBE-D3(BJ)": 62.1, "CCSD(T)": 40.0, "ωB97M-V in C-PCM": 29.6}, {"member": "peracetic acid, as an oxidant", "ωB97M-V": 93.5, "PBE0-D3(BJ)": 73.3, "r²SCAN-D4": 46.6, "LC-ωPBE-D3(BJ)": 110.7, "ωB97M-V in C-PCM": 98.3}, {"member": "H₂O₂ with HF, as an oxidant", "ωB97M-V": 86.1, "PBE0-D3(BJ)": 70.2, "LC-ωPBE-D3(BJ)": 94.0, "ωB97M-V in C-PCM": 84.1}, {"member": "H₂O₂ with F⁻, as an oxidant", "ωB97M-V": 88.2, "PBE0-D3(BJ)": 80.2, "r²SCAN-D4": 52.2, "ωB97M-V in C-PCM": 68.1}, {"member": "H₂O₂ with NH₃, as an oxidant", "ωB97M-V": 57.7, "PBE0-D3(BJ)": 45.7, "r²SCAN-D4": 37.0, "LC-ωPBE-D3(BJ)": 76.1, "ωB97M-V in C-PCM": 57.7}, {"member": "H₂O₂ with HCl, as an oxidant", "ωB97M-V": 89.1, "PBE0-D3(BJ)": 76.8, "r²SCAN-D4": 52.6, "LC-ωPBE-D3(BJ)": 101.9, "ωB97M-V in C-PCM": 83.3}, {"member": "peracetic acid with HF, as an oxidant", "ωB97M-V": 87.8, "PBE0-D3(BJ)": 71.3, "LC-ωPBE-D3(BJ)": 98.0, "ωB97M-V in C-PCM": 87.2}, {"member": "H₂SO₅, as an oxidant", "ωB97M-V": 89.3, "PBE0-D3(BJ)": 63.3, "r²SCAN-D4": 40.1, "LC-ωPBE-D3(BJ)": 99.9, "ωB97M-V in C-PCM": 92.4}, {"member": "ClO⁻, as an oxidant", "ωB97M-V": 35.5, "PBE0-D3(BJ)": 38.6, "r²SCAN-D4": 32.6, "LC-ωPBE-D3(BJ)": 40.7, "CCSD(T)": 39.7, "ωB97M-V in C-PCM": 34.2}]}, {"quantity": "the free energy of the whole reaction with the neutral reagent, between separate molecules with no explicit water at 25 °C, in kJ/mol", "methods_and_checks": ["Each cluster is a free molecule, whose name gives the bond that breaks after a dash, or as atoms 1 and 2 of its SMILES, and one step's rate isn't a film's etch rate. The functionals' values are def2-TZVPD single points by PySCF 2.15.1, in SMD water unless another continuum is named, on B3LYP-D4's structures, which a learned potential proposed, and with B3LYP-D4's vibrations. Any CCSD(T) is Psi4 1.11's DLPNO, with MP2's correction to the basis limit and ωB97M-V's solvation. The separate reactants are the cluster alone, and the etchant with its waters, each at 1 mol/L but for water, which is pure.", "Against eight measured equilibria, ωB97M-V's net reactions are 28 kJ/mol (109%) too favourable for the four in which HF replaces a borate's OH, and 6 (47%) off on average for the rest.", {"for": ["HF"], "about": "Against the NBS tables (Wagman et al., J. Phys. Chem. Ref. Data 11, Suppl. 2, 1982), ωB97M-V in SMD hydrates a lone HF 14 kJ/mol (43%) too weakly, and a water 4 kJ/mol (16%) too strongly, which by itself makes the side with HF too high."}], "members": [{"member": "water", "ωB97M-V": -82.7, "PBE0-D3(BJ)": -67.6, "r²SCAN-D4": -78.7, "LC-ωPBE-D3(BJ)": -74.6, "CCSD(T)": -79.4, "ωB97M-V in C-PCM": -87.2}, {"member": "HF", "ωB97M-V": -116.6, "PBE0-D3(BJ)": -99.7, "r²SCAN-D4": -114.0, "LC-ωPBE-D3(BJ)": -107.5, "CCSD(T)": -113.5, "ωB97M-V in C-PCM": -118.5}, {"member": "H₂O₂, as an oxidant", "ωB97M-V": -388.3, "PBE0-D3(BJ)": -366.6, "r²SCAN-D4": -374.9, "LC-ωPBE-D3(BJ)": -379.4, "CCSD(T)": -392.7, "ωB97M-V in C-PCM": -381.3}, {"member": "peracetic acid, as an oxidant", "ωB97M-V": -391.7, "PBE0-D3(BJ)": -367.6, "r²SCAN-D4": -368.8, "LC-ωPBE-D3(BJ)": -383.8, "CCSD(T)": -393.3, "ωB97M-V in C-PCM": -382.7}, {"member": "H₂SO₅, as an oxidant", "ωB97M-V": -410.5, "PBE0-D3(BJ)": -388.7, "r²SCAN-D4": -389.5, "LC-ωPBE-D3(BJ)": -405.2, "CCSD(T)": -412.5, "ωB97M-V in C-PCM": -402.5}], "agreement": {"margin": 4.0, "all methods": {"on_each_member's_sign": {"agree": 5, "disagree": 0}, "on_each_pair's_order": {"agree": 9, "disagree": 1}}, "PBE0-D3(BJ) against ωB97M-V": {"on_each_member's_sign": {"agree": 5, "disagree": 0}, "on_each_pair's_order": {"agree": 9, "disagree": 0, "too_close_to_tell": 1}, "mean_difference": 19.9, "mean_absolute_difference_as_percent_of_the_mean_size": 7.2, "mean_absolute_difference_in_changes_between_members_as_percent_of_their_mean_size": 2.5}, "r²SCAN-D4 against ωB97M-V": {"on_each_member's_sign": {"agree": 5, "disagree": 0}, "on_each_pair's_order": {"agree": 9, "disagree": 0, "too_close_to_tell": 1}, "mean_difference": 12.8, "mean_absolute_difference_as_percent_of_the_mean_size": 4.6, "mean_absolute_difference_in_changes_between_members_as_percent_of_their_mean_size": 6.2}, "LC-ωPBE-D3(BJ) against ωB97M-V": {"on_each_member's_sign": {"agree": 5, "disagree": 0}, "on_each_pair's_order": {"agree": 9, "disagree": 0, "too_close_to_tell": 1}, "mean_difference": 7.86, "mean_absolute_difference_as_percent_of_the_mean_size": 2.8, "mean_absolute_difference_in_changes_between_members_as_percent_of_their_mean_size": 0.9}, "CCSD(T) against ωB97M-V": {"on_each_member's_sign": {"agree": 5, "disagree": 0}, "on_each_pair's_order": {"agree": 9, "disagree": 0, "too_close_to_tell": 1}, "mean_difference": -0.32, "mean_absolute_difference_as_percent_of_the_mean_size": 1.0, "mean_absolute_difference_in_changes_between_members_as_percent_of_their_mean_size": 2.2}, "ωB97M-V in C-PCM against ωB97M-V": {"on_each_member's_sign": {"agree": 5, "disagree": 0}, "on_each_pair's_order": {"agree": 9, "disagree": 0, "too_close_to_tell": 1}, "mean_difference": 3.52, "mean_absolute_difference_as_percent_of_the_mean_size": 2.2, "mean_absolute_difference_in_changes_between_members_as_percent_of_their_mean_size": 4.0}}}]}